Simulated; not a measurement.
{"formula": "BaIrO3", "space_group": "Pm-3m", "property": "sound speeds, the Debye temperature, and rough estimates of the thermal conductivity", "method": {"name": "Christoffel's equation for sound, starting from the crystal as relaxed in vdW-DF3-opt2", "program": "VASP 6.6.1", "run_in": "vdW-DF3-opt2", "by_quantity": ["Debye temperature, longitudinal speed of sound, transverse speed of sound: vdW-DF3-opt2, from the elastic constants"], "in_general": "The elastic constants, from strained cells in the ground state's own method, give the speeds and the Debye temperature. Cahill's model gives the conductivity of a glass, and Slack's formula a rough one for the crystal, with no scattering calculated and the anharmonicity guessed from Poisson's ratio. In our test on 51 measured crystals, with r²SCAN's elastic constants, Slack's was typically off by a factor of 2.6, either way. The ground state's own program gives the stresses. Our own scripts fit the elastic constants to them, and apply the published formulas."}, "values": {"longitudinal_sound_speed_of_a_polycrystal_in_km/s": 5.32, "shear_sound_speed_of_a_polycrystal_in_km/s": 2.72, "Debye_mean_of_the_sound_speeds_in_km/s": 3.05, "highest_sound_speed_in_any_direction_in_km/s": 5.38, "lowest_sound_speed_in_any_direction_in_km/s": 2.59, "acoustic_impedance_of_a_polycrystal_in_MRayl": 51.0, "Debye_temperature_from_the_elastic_constants_in_K": 385, "least_lattice_thermal_conductivity_at_300_K_by_Cahill's_model_in_W/(m_K)": 0.96, "lattice_thermal_conductivity_at_300_K_by_Slack's_formula_in_W/(m_K)": null}, "structure": {"cell": {"a": 4.028}, "sites": [["Ba", "1a", 0, 0, 0], ["Ir", "1b", 0.5, 0.5, 0.5], ["O", "3c", 0, 0.5, 0.5]], "relaxed_in": "vdW-DF3-opt2", "starting_structure": "a calculated one from the Materials Project"}, "notes_on_the_results": {"notes": ["Sound, from the elastic constants by VASP's vdW-DF3-opt2: in a polycrystal 5.32 km/s lengthwise and 2.72 in shear, from a bulk modulus of 177 GPa, a shear modulus of 71.1 GPa and a density of 9.59 g/cm³. Its acoustic impedance is 51.0 MRayl.", "The three waves' speeds in km/s are 5.23, 2.81 and 2.81 along a. Over all directions they range from 2.59 to 5.38.", "Debye temperature: 385 K, from a mean speed of 3.05 km/s, which is over the single crystal's directions and weights the slowest waves most.", "Cahill's model gives 0.96 W/(m K) at 300 K for the conductivity that its lattice would have as a glass, which is roughly the least that it could have.", "In vdW-DF3-opt2 it is a metal, whose electrons carry and scatter heat, so Slack's estimate is left out."]}, "run_times": {"this_calculation": ["The learned potential PET-OMat, finite-difference Hessian to precondition DFT's relaxation, 2 runs (5 atoms): 1 s each on 4 vCPUs (AMD EPYC).", "VASP, vdW-DF3-opt2 relaxation in a fixed cell for the elastic constants, 2 runs (5 atoms, 17×17×17 k-mesh, 1 step): 4.4 to 4.5 min each on 16 vCPUs.", "Together these used 2.4 vCPU-hours."]}}